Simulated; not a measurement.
{"series": "insertion in a surface bond, as the crystal changes (reaction: SiHCl(g) + H* → SiH₂Cl*; face: (001)-2×1; cover of the other sites: H)", "what_changes": "the crystal", "about": "These values are gathered from the members' own records, and the series may have further members that aren't given here. A pair of members is compared in the methods that have both. The methods disagree on it if two put it in opposite orders, each by more than any stated margin, and it's otherwise too close to tell if one is within that margin. Signs are counted likewise. A percentage is null where the mean size is within the margin. Agreement between methods doesn't show that they're right.", "quantities": [{"quantity": "the barrier from the lowest earlier minimum on the surface to the saddle, in eV", "methods_and_checks": [{"for": ["3C-SiC, at a surface Si atom"], "about": "Plane-wave PAW DFT on slabs in the DFT code, with no zero-point terms. A learned potential proposed the structures, r²SCAN+rVV10 converged them, and any other method is a single point on those. This sort of step hasn't been checked against measurements. Where 17 of our saddles' energies from the gas were set against experiments, mostly for small molecules on silicon and metals, r²SCAN+rVV10 was off by 0.38 eV on average (70% of their mean size), and too low in 16. On the same structures the error was 0.30 eV (55%) in rev-vdW-DF2, 0.28 eV (51%) in RPBE. RPBE has no dispersion term, so can put a state that dispersion binds, as it does a large adsorbed molecule, far too high. The methods' agreement is therefore also counted without it."}, {"for": ["Si, at a surface Si atom"], "about": "Plane-wave PAW DFT on slabs in the DFT code, with no zero-point terms. A learned potential proposed the structures, r²SCAN+rVV10 converged them, and any other method is a single point on those. This sort of step hasn't been checked against measurements. Where 17 of our saddles' energies from the gas were set against experiments, mostly for small molecules on silicon and metals, r²SCAN+rVV10 was off by 0.38 eV on average (70% of their mean size), and too low in 16. On the same structures the error was 0.30 eV (55%) in rev-vdW-DF2, 0.28 eV (51%) in RPBE. RPBE has no dispersion term, so can put a state that dispersion binds, as it does a large adsorbed molecule, far too high. The methods' agreement is therefore also counted without it. A value “on a cluster” is a hybrid's on the slab, corrected to the named method on a cluster that is cut from it, and so isn't independent of that hybrid's."}], "members": [{"member": "3C-SiC, at a surface Si atom", "r²SCAN+rVV10": 0.1, "HSE06-D3(BJ)": 0.19, "rev-vdW-DF2": 0.17, "RPBE": 0.17, "ωB97M-V": 0.27}, {"member": "Si, at a surface Si atom", "r²SCAN+rVV10": 0.13, "CCSD(T) on a cluster": 0.24, "HSE06-D3(BJ)": 0.29, "rev-vdW-DF2": 0.19, "RPBE": 0.0, "ωB97M-V": 0.31}], "agreement": {"margin": 0.03, "all methods but RPBE and CCSD(T) on a cluster": {"on_each_member's_sign": {"agree": 2, "disagree": 0}, "on_each_pair's_order": {"agree": 0, "disagree": 0, "too_close_to_tell": 1}}, "all methods": {"on_each_member's_sign": {"agree": 1, "disagree": 0, "too_close_to_tell": 1}, "on_each_pair's_order": {"agree": 0, "disagree": 1}}, "HSE06-D3(BJ) against r²SCAN+rVV10": {"on_each_member's_sign": {"agree": 2, "disagree": 0}, "on_each_pair's_order": {"agree": 0, "disagree": 0, "too_close_to_tell": 1}, "mean_difference": 0.125, "mean_absolute_difference_as_percent_of_the_mean_size": 108.7, "mean_absolute_difference_in_changes_between_members_as_percent_of_their_mean_size": null}, "rev-vdW-DF2 against r²SCAN+rVV10": {"on_each_member's_sign": {"agree": 2, "disagree": 0}, "on_each_pair's_order": {"agree": 0, "disagree": 0, "too_close_to_tell": 1}, "mean_difference": 0.065, "mean_absolute_difference_as_percent_of_the_mean_size": 56.5, "mean_absolute_difference_in_changes_between_members_as_percent_of_their_mean_size": null}, "ωB97M-V against r²SCAN+rVV10": {"on_each_member's_sign": {"agree": 2, "disagree": 0}, "on_each_pair's_order": {"agree": 0, "disagree": 0, "too_close_to_tell": 1}, "mean_difference": 0.175, "mean_absolute_difference_as_percent_of_the_mean_size": 152.2, "mean_absolute_difference_in_changes_between_members_as_percent_of_their_mean_size": null}, "RPBE against r²SCAN+rVV10": {"on_each_member's_sign": {"agree": 1, "disagree": 0, "too_close_to_tell": 1}, "on_each_pair's_order": {"agree": 0, "disagree": 0, "too_close_to_tell": 1}, "mean_difference": -0.03, "mean_absolute_difference_as_percent_of_the_mean_size": 87.0, "mean_absolute_difference_in_changes_between_members_as_percent_of_their_mean_size": null}}}, {"quantity": "the largest rise on the whole way from the reactants to the products, any desorption included, in eV", "methods_and_checks": [{"for": ["3C-SiC, at a surface Si atom"], "about": "Plane-wave PAW DFT on slabs in the DFT code, with no zero-point terms. A learned potential proposed the structures, r²SCAN+rVV10 converged them, and any other method is a single point on those. This sort of step hasn't been checked against measurements. Where 17 of our saddles' energies from the gas were set against experiments, mostly for small molecules on silicon and metals, r²SCAN+rVV10 was off by 0.38 eV on average (70% of their mean size), and too low in 16. On the same structures the error was 0.30 eV (55%) in rev-vdW-DF2, 0.28 eV (51%) in RPBE. RPBE has no dispersion term, so can put a state that dispersion binds, as it does a large adsorbed molecule, far too high. The methods' agreement is therefore also counted without it."}, {"for": ["Si, at a surface Si atom"], "about": "Plane-wave PAW DFT on slabs in the DFT code, with no zero-point terms. A learned potential proposed the structures, r²SCAN+rVV10 converged them, and any other method is a single point on those. This sort of step hasn't been checked against measurements. Where 17 of our saddles' energies from the gas were set against experiments, mostly for small molecules on silicon and metals, r²SCAN+rVV10 was off by 0.38 eV on average (70% of their mean size), and too low in 16. On the same structures the error was 0.30 eV (55%) in rev-vdW-DF2, 0.28 eV (51%) in RPBE. RPBE has no dispersion term, so can put a state that dispersion binds, as it does a large adsorbed molecule, far too high. The methods' agreement is therefore also counted without it. A value “on a cluster” is a hybrid's on the slab, corrected to the named method on a cluster that is cut from it, and so isn't independent of that hybrid's."}], "members": [{"member": "3C-SiC, at a surface Si atom", "r²SCAN+rVV10": 0.1, "HSE06-D3(BJ)": 0.19, "rev-vdW-DF2": 0.17, "RPBE": 0.17, "ωB97M-V": 0.27}, {"member": "Si, at a surface Si atom", "r²SCAN+rVV10": 0.13, "CCSD(T) on a cluster": 0.24, "HSE06-D3(BJ)": 0.29, "rev-vdW-DF2": 0.19, "RPBE": 0.0, "ωB97M-V": 0.31}], "agreement": {"margin": 0.03, "all methods but RPBE and CCSD(T) on a cluster": {"on_each_member's_sign": {"agree": 2, "disagree": 0}, "on_each_pair's_order": {"agree": 0, "disagree": 0, "too_close_to_tell": 1}}, "all methods": {"on_each_member's_sign": {"agree": 1, "disagree": 0, "too_close_to_tell": 1}, "on_each_pair's_order": {"agree": 0, "disagree": 1}}, "HSE06-D3(BJ) against r²SCAN+rVV10": {"on_each_member's_sign": {"agree": 2, "disagree": 0}, "on_each_pair's_order": {"agree": 0, "disagree": 0, "too_close_to_tell": 1}, "mean_difference": 0.125, "mean_absolute_difference_as_percent_of_the_mean_size": 108.7, "mean_absolute_difference_in_changes_between_members_as_percent_of_their_mean_size": null}, "rev-vdW-DF2 against r²SCAN+rVV10": {"on_each_member's_sign": {"agree": 2, "disagree": 0}, "on_each_pair's_order": {"agree": 0, "disagree": 0, "too_close_to_tell": 1}, "mean_difference": 0.065, "mean_absolute_difference_as_percent_of_the_mean_size": 56.5, "mean_absolute_difference_in_changes_between_members_as_percent_of_their_mean_size": null}, "ωB97M-V against r²SCAN+rVV10": {"on_each_member's_sign": {"agree": 2, "disagree": 0}, "on_each_pair's_order": {"agree": 0, "disagree": 0, "too_close_to_tell": 1}, "mean_difference": 0.175, "mean_absolute_difference_as_percent_of_the_mean_size": 152.2, "mean_absolute_difference_in_changes_between_members_as_percent_of_their_mean_size": null}, "RPBE against r²SCAN+rVV10": {"on_each_member's_sign": {"agree": 1, "disagree": 0, "too_close_to_tell": 1}, "on_each_pair's_order": {"agree": 0, "disagree": 0, "too_close_to_tell": 1}, "mean_difference": -0.03, "mean_absolute_difference_as_percent_of_the_mean_size": 87.0, "mean_absolute_difference_in_changes_between_members_as_percent_of_their_mean_size": null}}}, {"quantity": "the saddle's energy from the gas, in eV", "methods_and_checks": [{"for": ["3C-SiC, at a surface Si atom"], "about": "Plane-wave PAW DFT on slabs in the DFT code, with no zero-point terms. A learned potential proposed the structures, r²SCAN+rVV10 converged them, and any other method is a single point on those. This sort of step hasn't been checked against measurements. Where 17 of our saddles' energies from the gas were set against experiments, mostly for small molecules on silicon and metals, r²SCAN+rVV10 was off by 0.38 eV on average (70% of their mean size), and too low in 16. On the same structures the error was 0.30 eV (55%) in rev-vdW-DF2, 0.28 eV (51%) in RPBE. RPBE has no dispersion term, so can put a state that dispersion binds, as it does a large adsorbed molecule, far too high. The methods' agreement is therefore also counted without it."}, {"for": ["Si, at a surface Si atom"], "about": "Plane-wave PAW DFT on slabs in the DFT code, with no zero-point terms. A learned potential proposed the structures, r²SCAN+rVV10 converged them, and any other method is a single point on those. This sort of step hasn't been checked against measurements. Where 17 of our saddles' energies from the gas were set against experiments, mostly for small molecules on silicon and metals, r²SCAN+rVV10 was off by 0.38 eV on average (70% of their mean size), and too low in 16. On the same structures the error was 0.30 eV (55%) in rev-vdW-DF2, 0.28 eV (51%) in RPBE. RPBE has no dispersion term, so can put a state that dispersion binds, as it does a large adsorbed molecule, far too high. The methods' agreement is therefore also counted without it. A value “on a cluster” is a hybrid's on the slab, corrected to the named method on a cluster that is cut from it, and so isn't independent of that hybrid's."}], "members": [{"member": "3C-SiC, at a surface Si atom", "r²SCAN+rVV10": -0.67, "HSE06-D3(BJ)": -0.76, "rev-vdW-DF2": -0.48, "RPBE": 0.01, "ωB97M-V": -0.33}, {"member": "Si, at a surface Si atom", "r²SCAN+rVV10": -0.79, "CCSD(T) on a cluster": -0.45, "HSE06-D3(BJ)": -0.86, "rev-vdW-DF2": -0.62, "RPBE": -0.11, "ωB97M-V": -0.41}], "agreement": {"margin": 0.03, "all methods but RPBE and CCSD(T) on a cluster": {"on_each_member's_sign": {"agree": 2, "disagree": 0}, "on_each_pair's_order": {"agree": 1, "disagree": 0}}, "all methods": {"on_each_member's_sign": {"agree": 1, "disagree": 0, "too_close_to_tell": 1}, "on_each_pair's_order": {"agree": 1, "disagree": 0}}, "HSE06-D3(BJ) against r²SCAN+rVV10": {"on_each_member's_sign": {"agree": 2, "disagree": 0}, "on_each_pair's_order": {"agree": 1, "disagree": 0}, "mean_difference": -0.08, "mean_absolute_difference_as_percent_of_the_mean_size": 11.0, "mean_absolute_difference_in_changes_between_members_as_percent_of_their_mean_size": 16.7}, "rev-vdW-DF2 against r²SCAN+rVV10": {"on_each_member's_sign": {"agree": 2, "disagree": 0}, "on_each_pair's_order": {"agree": 1, "disagree": 0}, "mean_difference": 0.18, "mean_absolute_difference_as_percent_of_the_mean_size": 24.7, "mean_absolute_difference_in_changes_between_members_as_percent_of_their_mean_size": 16.7}, "ωB97M-V against r²SCAN+rVV10": {"on_each_member's_sign": {"agree": 2, "disagree": 0}, "on_each_pair's_order": {"agree": 1, "disagree": 0}, "mean_difference": 0.36, "mean_absolute_difference_as_percent_of_the_mean_size": 49.3, "mean_absolute_difference_in_changes_between_members_as_percent_of_their_mean_size": 33.3}, "RPBE against r²SCAN+rVV10": {"on_each_member's_sign": {"agree": 1, "disagree": 0, "too_close_to_tell": 1}, "on_each_pair's_order": {"agree": 1, "disagree": 0}, "mean_difference": 0.68, "mean_absolute_difference_as_percent_of_the_mean_size": 93.2, "mean_absolute_difference_in_changes_between_members_as_percent_of_their_mean_size": 0.0}}}, {"quantity": "the adsorption energy, in eV", "methods_and_checks": [{"for": ["3C-SiC, at a surface Si atom"], "about": "Plane-wave PAW DFT on slabs in the DFT code, with no zero-point terms. A learned potential proposed the structures, r²SCAN+rVV10 converged them, and any other method is a single point on those. This sort of step hasn't been checked against measurements. Where 17 of our saddles' energies from the gas were set against experiments, mostly for small molecules on silicon and metals, r²SCAN+rVV10 was off by 0.38 eV on average (70% of their mean size), and too low in 16. On the same structures the error was 0.30 eV (55%) in rev-vdW-DF2, 0.28 eV (51%) in RPBE. RPBE has no dispersion term, so can put a state that dispersion binds, as it does a large adsorbed molecule, far too high. The methods' agreement is therefore also counted without it."}, {"for": ["Si, at a surface Si atom"], "about": "Plane-wave PAW DFT on slabs in the DFT code, with no zero-point terms. A learned potential proposed the structures, r²SCAN+rVV10 converged them, and any other method is a single point on those. This sort of step hasn't been checked against measurements. Where 17 of our saddles' energies from the gas were set against experiments, mostly for small molecules on silicon and metals, r²SCAN+rVV10 was off by 0.38 eV on average (70% of their mean size), and too low in 16. On the same structures the error was 0.30 eV (55%) in rev-vdW-DF2, 0.28 eV (51%) in RPBE. RPBE has no dispersion term, so can put a state that dispersion binds, as it does a large adsorbed molecule, far too high. The methods' agreement is therefore also counted without it. A value “on a cluster” is a hybrid's on the slab, corrected to the named method on a cluster that is cut from it, and so isn't independent of that hybrid's."}], "members": [{"member": "3C-SiC, at a surface Si atom", "r²SCAN+rVV10": -0.77, "HSE06-D3(BJ)": -0.95, "rev-vdW-DF2": -0.65, "RPBE": -0.16, "ωB97M-V": -0.6}, {"member": "Si, at a surface Si atom", "r²SCAN+rVV10": -0.92, "CCSD(T) on a cluster": -0.68, "HSE06-D3(BJ)": -1.14, "rev-vdW-DF2": -0.81, "RPBE": -0.11, "ωB97M-V": -0.72}], "agreement": {"margin": 0.03, "all methods but RPBE and CCSD(T) on a cluster": {"on_each_member's_sign": {"agree": 2, "disagree": 0}, "on_each_pair's_order": {"agree": 1, "disagree": 0}}, "all methods": {"on_each_member's_sign": {"agree": 2, "disagree": 0}, "on_each_pair's_order": {"agree": 0, "disagree": 1}}, "HSE06-D3(BJ) against r²SCAN+rVV10": {"on_each_member's_sign": {"agree": 2, "disagree": 0}, "on_each_pair's_order": {"agree": 1, "disagree": 0}, "mean_difference": -0.2, "mean_absolute_difference_as_percent_of_the_mean_size": 23.7, "mean_absolute_difference_in_changes_between_members_as_percent_of_their_mean_size": 26.7}, "rev-vdW-DF2 against r²SCAN+rVV10": {"on_each_member's_sign": {"agree": 2, "disagree": 0}, "on_each_pair's_order": {"agree": 1, "disagree": 0}, "mean_difference": 0.115, "mean_absolute_difference_as_percent_of_the_mean_size": 13.6, "mean_absolute_difference_in_changes_between_members_as_percent_of_their_mean_size": 6.7}, "ωB97M-V against r²SCAN+rVV10": {"on_each_member's_sign": {"agree": 2, "disagree": 0}, "on_each_pair's_order": {"agree": 1, "disagree": 0}, "mean_difference": 0.185, "mean_absolute_difference_as_percent_of_the_mean_size": 21.9, "mean_absolute_difference_in_changes_between_members_as_percent_of_their_mean_size": 20.0}, "RPBE against r²SCAN+rVV10": {"on_each_member's_sign": {"agree": 2, "disagree": 0}, "on_each_pair's_order": {"agree": 0, "disagree": 1}, "mean_difference": 0.71, "mean_absolute_difference_as_percent_of_the_mean_size": 84.0, "mean_absolute_difference_in_changes_between_members_as_percent_of_their_mean_size": 133.3}}}, {"quantity": "the reaction energy, in eV", "methods_and_checks": [{"for": ["3C-SiC, at a surface Si atom"], "about": "Plane-wave PAW DFT on slabs in the DFT code, with no zero-point terms. A learned potential proposed the structures, r²SCAN+rVV10 converged them, and any other method is a single point on those. This sort of step hasn't been checked against measurements. Where 17 of our saddles' energies from the gas were set against experiments, mostly for small molecules on silicon and metals, r²SCAN+rVV10 was off by 0.38 eV on average (70% of their mean size), and too low in 16. On the same structures the error was 0.30 eV (55%) in rev-vdW-DF2, 0.28 eV (51%) in RPBE. RPBE has no dispersion term, so can put a state that dispersion binds, as it does a large adsorbed molecule, far too high. The methods' agreement is therefore also counted without it."}, {"for": ["Si, at a surface Si atom"], "about": "Plane-wave PAW DFT on slabs in the DFT code, with no zero-point terms. A learned potential proposed the structures, r²SCAN+rVV10 converged them, and any other method is a single point on those. This sort of step hasn't been checked against measurements. Where 17 of our saddles' energies from the gas were set against experiments, mostly for small molecules on silicon and metals, r²SCAN+rVV10 was off by 0.38 eV on average (70% of their mean size), and too low in 16. On the same structures the error was 0.30 eV (55%) in rev-vdW-DF2, 0.28 eV (51%) in RPBE. RPBE has no dispersion term, so can put a state that dispersion binds, as it does a large adsorbed molecule, far too high. The methods' agreement is therefore also counted without it. A value “on a cluster” is a hybrid's on the slab, corrected to the named method on a cluster that is cut from it, and so isn't independent of that hybrid's."}], "members": [{"member": "3C-SiC, at a surface Si atom", "r²SCAN+rVV10": -2.25, "HSE06-D3(BJ)": -2.35, "rev-vdW-DF2": -1.97, "RPBE": -1.5, "ωB97M-V": -1.97}, {"member": "Si, at a surface Si atom", "r²SCAN+rVV10": -2.52, "CCSD(T) on a cluster": -2.33, "HSE06-D3(BJ)": -2.61, "rev-vdW-DF2": -2.25, "RPBE": -1.86, "ωB97M-V": -2.24}], "agreement": {"margin": 0.03, "all methods but RPBE and CCSD(T) on a cluster": {"on_each_member's_sign": {"agree": 2, "disagree": 0}, "on_each_pair's_order": {"agree": 1, "disagree": 0}}, "all methods": {"on_each_member's_sign": {"agree": 2, "disagree": 0}, "on_each_pair's_order": {"agree": 1, "disagree": 0}}, "HSE06-D3(BJ) against r²SCAN+rVV10": {"on_each_member's_sign": {"agree": 2, "disagree": 0}, "on_each_pair's_order": {"agree": 1, "disagree": 0}, "mean_difference": -0.095, "mean_absolute_difference_as_percent_of_the_mean_size": 4.0, "mean_absolute_difference_in_changes_between_members_as_percent_of_their_mean_size": 3.7}, "rev-vdW-DF2 against r²SCAN+rVV10": {"on_each_member's_sign": {"agree": 2, "disagree": 0}, "on_each_pair's_order": {"agree": 1, "disagree": 0}, "mean_difference": 0.275, "mean_absolute_difference_as_percent_of_the_mean_size": 11.5, "mean_absolute_difference_in_changes_between_members_as_percent_of_their_mean_size": 3.7}, "ωB97M-V against r²SCAN+rVV10": {"on_each_member's_sign": {"agree": 2, "disagree": 0}, "on_each_pair's_order": {"agree": 1, "disagree": 0}, "mean_difference": 0.28, "mean_absolute_difference_as_percent_of_the_mean_size": 11.7, "mean_absolute_difference_in_changes_between_members_as_percent_of_their_mean_size": 0.0}, "RPBE against r²SCAN+rVV10": {"on_each_member's_sign": {"agree": 2, "disagree": 0}, "on_each_pair's_order": {"agree": 1, "disagree": 0}, "mean_difference": 0.705, "mean_absolute_difference_as_percent_of_the_mean_size": 29.6, "mean_absolute_difference_in_changes_between_members_as_percent_of_their_mean_size": 33.3}}}]}